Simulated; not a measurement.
{"formula": "Sn2Te3", "space_group": "Pnma", "property": "surface energy and work function", "of": {"face": "(1 0 2)", "terminations": ["Te, with Sn at 1.10 Å beneath it as cut", "Sn, with 2 Te at 0.89 Å beneath it as cut"]}, "method": {"name": "r²SCAN+rVV10 on a slab", "program": "dft", "known_error": "In our r²SCAN tests, work functions were 0.2 eV too low on average and up to 0.7 (37 faces of 16 crystals), and five elements' mean surface energies within 21% of measurement; compounds' are untested."}, "notes": ["The surface stress is rough: in our test on one face of a metal, it went from 0.8 to 1.9 N/m with the mesh and the thickness.", "The cut isn't flat, but goes round some atoms.", "The cut breaks 3.7 Sn–Te (3.03 to 3.06 Å) bonds per nm², besides 6.5 Sn–Te (3.43 to 3.70 Å) contacts, for the two new faces together.", "The slab's two sides differ, so its energy and stress are their means, and any pair of numbers is in the order of the terminations.", "The slab is bare and stoichiometric. A learned potential (PET-OMat) chose its cut and starting positions, from which r²SCAN+rVV10 relaxed it, with its middle held. A reconstruction may have been missed, and no other thickness was tried.", "The values leave out spin–orbit coupling."], "caution": "Some of these results are doubtful; see the notes after them.", "values": {"mean_surface_energy_J_per_m2": 0.27, "work_function_eV": [4.79, 4.66], "mean_tensile_surface_stress_averaged_over_directions_N_per_m": 0.1, "outer_atoms_move_out_from_slab_middle_A": [{"Te": -0.37}, {"Sn": -0.46}]}, "structure": {"cell": {"a": 9.668, "b": 4.292, "c": 16.143}, "sites": [["Sn", "4c", 0.0138, 0.25, 0.2051], ["Sn", "4c", 0.3013, 0.25, 0.9322], ["Te", "4c", 0.0024, 0.25, 0.3926], ["Te", "4c", 0.1919, 0.25, 0.7658], ["Te", "4c", 0.3897, 0.25, 0.5045]], "relaxed_in": "r²SCAN+rVV10", "starting_structure": "a guess, made by putting other elements into another crystal's structure, and relaxing or resizing it with learned potentials", "slab": {"atoms": 40, "thickness_A": 12.4, "surface_cell": {"a": 4.29, "b": 25.19, "gamma": 90.0}}}, "ground_state": {"method": "r²SCAN+rVV10", "program": "dft", "energy_above_hull_meV_per_atom": 42, "magnetic_order": "none"}, "notes_on_the_results": {"notes": ["The atoms of so soft a crystal can stay where the learned potential left them, with forces under the limit, so the outer atoms' moves are unsure.", "Another cut of this face gives 0.26 J/m².", "The remaining notes are on the crystal's structure and ground state.", "Another structure of this formula, one from Alexandria in space group R-3m, lies 42 meV per atom below the crystal."]}, "run_times": {"this_property": ["The learned potential PET-OMat, first guess at the structure, which DFT may not use (20 atoms): 13 s on 4 vCPUs (AMD EPYC).", "The learned potential PET-OMat, screening and relaxations of candidate slabs, 3 runs (at most 112 atoms): from 31 s (1 face) to 4.0 min (14 faces) on 16 vCPUs (Intel Xeon), summing to 5.5 min.", "r²SCAN+rVV10 relaxation in a fixed cell, 4 runs (cell with vacuum): from 77 s (20 atoms, 36 k-points, 10 steps) to 3.1 min (40 atoms, 18 k-points, 7 steps) on 16 vCPUs (AMD EPYC), summing to 8.2 min.", "r²SCAN+rVV10 single point, 7 runs: from 44 s (20 atoms, 78 k-points, cell with vacuum) to 1.8 min (40 atoms, 39 k-points, cell with vacuum) on 16 vCPUs (AMD EPYC), summing to 7.8 min.", "Together these used 5.7 vCPU-hours.", "These runs were for 4 cuts of its faces together."]}}